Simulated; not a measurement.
{"step": "AlH(CH3)2* → Al(CH3)2* + H*", "covered_by": "CH3CH(CH3)O*, 5 in the cell, or 3.7 a nm²", "face": "γ-TiAl(110)", "about": "Part of a network of reactions for the thermal atomic layer deposition of TiAl on itself. The slab was cut from the crystal at rev-vdW-DF2's lattice (a = 2.808, c = 4.064 Å), and is 8.4 Å thick, with its lowest 57% of atoms held and Al outermost. Its indices are those of the usual four-atom cell, whose a is √2 times that one. In rev-vdW-DF2 it had the lowest surface energy, by only 1 to 3%, of 8 endings of 5 low-index faces that aren't polar, each in its smallest cell, at chemical potentials midway between those of the film's equilibria with its two neighbouring solids. In rev-vdW-DF2's tests of this slab with Cl, CO and an adatom, a finer k-mesh than the energies' moved an energy of adsorption by up to 0.02 eV (1.3%), a wider cell (where the site was the same) by 0.02 eV (1.4%), and more held layers by 0.09 eV (6.0%), where the percentages are of those energies' mean size. The film is taken to be this form of the crystal, though it may grow in another, or be amorphous. The clean slab has no moment in rev-vdW-DF2, but r²SCAN+rVV10 has a magnetic state that is 5 meV an atom lower, which isn't used.", "method": "Plane-wave PAW DFT in our DFT code. rev-vdW-DF2 made the structures and vibrations, from starts that learned potentials proposed, and r²SCAN+rVV10, optB88-vdW and RPBE are single points on those structures. optB88-vdW is close kin to rev-vdW-DF2, so their agreement shows little. RPBE has no dispersion, so it binds large fragments too weakly, to the slab and to each other. A star marks what is adsorbed. Energies are electronic, with no zero-point energy unless they say so. PET-MAD ran with D3 dispersion. The slab is Al48Ti36, with its lowest 48 atoms held, in a cell of 1.37 nm² by 27.5 Å, with a dipole correction. Its k-mesh is 2×2 shifted for structures and 3×3 for energies, which are extrapolated from a Gaussian smearing of 0.2 eV. Each energy had a search for lower electronic states. rev-vdW-DF2's also tested for a magnet, and the other methods have spin only where it found one. In a bond or a structure the slab's atoms are marked (s) and the layer's (l), and z is from the slab's highest atom under the layer alone. Atoms count as bonded within 1.22 times the sum of their covalent radii plus 0.1 Å, and hollows of different stacking aren't told apart. Wavenumbers are with the slab held still, so by the reduced mass the stretch of a bond to one of its atoms is too low, by up to about half where that atom is much the lighter. The layer is held still too, so the stretch of a heavy atom's bond to one of its light atoms can be several times too low. The layer's copies are spectators, and whatever the equation names is added to them. Every structure has that same count, which stay whole on the slab but are arranged anew, and its energy is taken against the layer alone, as its own search arranged it, which needn't be the lowest way. What is added can squeeze the spectators into the rest of a small cell, which can cost more than on a wide face at this coverage. Only a metal atom that is added, bare or in a complex, may bond to spectators, and not if one of its ligands is their like. Any other bond to one counts as another species, and so as another step. Whether such a layer would form, or last at a process's temperature, isn't tested here. Each reactant and product is at its lowest found, in a cell of its own with the whole layer. But AlH(CH3)2* was sought by landing the free molecule, so a lower form may lie behind a barrier. A path may pass through such a form, and the values still count from the given one.", "the_layer_alone_in_rev-vdW-DF2": {"copies_by_their_bonds": {"O to 2 Al": 5}}, "search": "The learned potential PET-MAD began 18 scans and 40 guesses with the bonds half made, tried tops in 64 further arrangements of the spectators, and refined the lowest. DFT tried 4 of its lowest paths, and a lower one may exist. Moves between sites, of the spectators too, are taken to be faster than the step.", "known_errors": ["Against 15 barriers of small molecules on Ru, Rh, Ir and NiAl, derived from measurements (three are those of functionals that match molecular beams, one of them RPBE), the mean absolute error was 0.41 eV (46% of the mean size) in rev-vdW-DF2, 0.50 (55%) in r²SCAN+rVV10, 0.35 (39%) in optB88-vdW and 0.16 (18%) in RPBE. On average rev-vdW-DF2 put the 7 from the gas 0.56 eV (77%) too low, the 5 splittings on the surface 0.29 eV (31%) too low and the 3 recombinations 0.28 eV (22%) too high. In rev-vdW-DF2, 29 differences between them of over 0.2 eV (0.87 on average) were 58% off, and 86% had the right sign. So rev-vdW-DF2 missed our pass mark (0.2 eV and 25%, with differences under 50% off and 85% right in sign). RPBE met it. Trends between faces are barely tested. No measured case had a halogen, a precursor or a large ligand, or was on Mo or a silicide.", "In all 26 whole reactions that were checked against tabulated enthalpies (of metal halides, carbonyls and RuO₄), all four methods put the way from the gaseous precursor to the film too far uphill, by a mean 1.6 to 1.9 eV a molecule (47% to 57% of the mean size). Their spread doesn't show this error, and how it's shared among the steps is unknown.", "That check is of clean faces. Among spectators only two values were checked, water's binding among O on Ru and CO's barrier to burning among O on Rh (with 0.44 of a layer, against the measured 0.5), and the mean absolute error was 0.18 eV (20% of the mean size) in rev-vdW-DF2, 0.33 (37%) in r²SCAN+rVV10, 0.18 (21%) in optB88-vdW and 0.27 (30%) in RPBE. These are too few for a pass.", "A lower arrangement may exist. A fragment that is no step's reactant has seldom had such a start.", "Of 161 random states and tops on covered faces, a search twice as long from another seed found one lower by over 0.1 eV for 29 (18%), by 1.12 eV at most, and only a higher one for 25. It found one for 1 of the 2 that had none.", "In 14 random cases with no spin in the narrower cells, VASP's r²SCAN+rVV10 gave the saddles' heights over their two ends within 0.008 eV of this program's on average (1.0% of their mean size), and 0.04 eV at worst."], "outcome": "On the lowest proposed path DFT found no saddle, and its start relaxed straight to the products. The top is no stationary point: DFT relaxed it with its reacting coordinates held where PET-MAD's path was highest, and with springs on any other bond within the adsorbate that was about to part.", "top_above_the_reactants_eV": {"covered": {"rev-vdW-DF2": 0.54, "r²SCAN+rVV10": 0.47, "optB88-vdW": 0.72, "RPBE": 0.84, "range": "0.37 eV, 58% of their mean size (0.25 eV without RPBE)"}, "clean": {"rev-vdW-DF2": 0.04, "r²SCAN+rVV10": 0.02, "optB88-vdW": 0.04, "RPBE": 0.04}}, "top_above_the_free_molecule_eV": {"covered": {"rev-vdW-DF2": -0.86, "r²SCAN+rVV10": -1.14, "optB88-vdW": -0.86, "RPBE": 0.61, "range": "1.75 eV, 202% of their mean size (0.28 eV without RPBE)", "signs": "differ, but only by RPBE's"}, "clean": {"rev-vdW-DF2": -1.55, "r²SCAN+rVV10": -1.79, "optB88-vdW": -1.45, "RPBE": -0.81}}, "top_above_the_products_eV": {"covered": {"rev-vdW-DF2": 1.49, "r²SCAN+rVV10": 1.53, "optB88-vdW": 1.54, "RPBE": 1.57, "range": "0.08 eV, 5% of their mean size (0.05 eV without RPBE)"}}, "reaction_energy_eV": {"covered": {"rev-vdW-DF2": -0.95, "r²SCAN+rVV10": -1.06, "optB88-vdW": -0.82, "RPBE": -0.73, "range": "0.33 eV, 37% of their mean size (0.24 eV without RPBE)", "signs": "agree"}}, "rates": {"about": "By transition-state theory, at kT/h over the highest in free energy of the top and the two sides, with no tunnelling, diffusion or count of equivalent paths. Where two fragments meet, a constant is per site, and is to be multiplied by both coverages. The adsorbate's atoms vibrate harmonically on a rigid slab, with imaginary modes and those under 50 cm⁻¹ raised to that, which understates the entropy of what is loosely bound. They leave out the layer's own vibrations and the entropy of its arrangements.", "°C": [200, 300, 400], "forward": {"rev-vdW-DF2_zero_point_change_to_the_top_eV": -0.08, "rev-vdW-DF2_prefactor_over_the_top_at_300_°C_per_s": "3.0e+12", "log10_rate_constant_per_s": {"rev-vdW-DF2": [7.5, 8.4, 9.1], "r²SCAN+rVV10": [8.2, 9.0, 9.6], "optB88-vdW": [5.6, 6.8, 7.7], "RPBE": [4.3, 5.8, 6.8], "range": [3.9, 3.2, 2.8], "range_without_RPBE": [2.6, 2.2, 1.9]}}, "backward": {"rev-vdW-DF2_zero_point_change_to_the_top_eV": -0.04, "rev-vdW-DF2_prefactor_over_the_top_at_300_°C_per_s": "6.0e+12", "log10_rate_constant_per_s": {"rev-vdW-DF2": [-2.7, 0.1, 2.0], "r²SCAN+rVV10": [-3.1, -0.3, 1.7], "optB88-vdW": [-3.2, -0.4, 1.6], "RPBE": [-3.5, -0.6, 1.4], "range": [0.8, 0.7, 0.6], "range_without_RPBE": [0.5, 0.5, 0.4]}}, "from_the_gas": {"about": "Of an ideal gas that is trapped at every collision, and then either leaves or takes this step, on 15 sites a nm². It assumes a free way to where the path begins, which may be a ready hole in the layer, so the real chance may be orders of magnitude lower.", "collisions_per_site_and_s_at_10_Pa": [11000.0, 9600.0, 8900.0], "log10_chance_per_collision_if_the_way_in_is_free": {"rev-vdW-DF2": [0.0, 0.0, -0.2], "r²SCAN+rVV10": [0.0, 0.0, 0.0], "optB88-vdW": [0.0, 0.0, -0.2], "RPBE": [-12.8, -11.5, -10.6], "range": [12.8, 11.5, 10.6], "range_without_RPBE": [0.0, 0.0, 0.2]}}}, "in_rev-vdW-DF2": {"apart": {"AlH(CH3)2*": "Al to 1 Al; H to 1 Al; Al to a spectator's O", "Al(CH3)2*": "Al to 2 Al and 1 Ti; Al to a spectator's O", "H*": "H to 1 Al and 2 Ti"}, "along_the_path": {"top": {"eV_against_the_top_on_the_structures_mesh": 0.0, "parting_Al1–H10_Å": 2.25, "bonded": "Al to 2 Al and 2 Ti; C to 1 Al; H to 1 Al and 1 Ti"}, "after": {"eV_against_the_top_on_the_structures_mesh": -0.46, "parting_Al1–H10_Å": 3.81, "bonded": "Al to 4 Al and 2 Ti; C to 1 Al; H to 1 Al and 2 Ti"}}, "at_the_top": {"bonds_to_the_slab_Å": {"Al1–Al(s)": [2.55, 2.69], "Al1–Ti(s)": [2.76, 2.82], "C2–Al(s)": [2.14], "H10–Ti(s)": [1.86], "H10–Al(s)": [1.94]}, "own_bonds_Å": {"Al1–C2": 2.41, "Al1–C6": 2.01}, "bader_charge_e": -1.5, "bader_charges_e": {"Al1": 0.79, "C2": -0.8, "C6": -0.68}, "work_function_eV": {"the_layer_alone": 2.9, "with_it": 2.9}, "wavenumbers_cm-1": "340i 75 106 175 184 212 230 251 271 323 374 561 578 599 627 637 671 1161 1168 1346 1393 1401 1405 1414 2913 2923 2980 2996 3003 3016", "to_the_nearest_spectators_Å": ["H3–H(l) 1.97", "H4–H(l) 2.09", "H7–H(l) 2.17"], "structure_Å": "Al1 0.00 0.00 1.16; C2 2.15 0.28 2.22; H3 1.97 -0.52 2.95; H4 1.69 1.20 2.64; H5 3.24 0.48 2.24; C6 -0.80 -0.20 2.99; H7 -0.79 -1.27 3.27; H8 -0.26 0.35 3.77; H9 -1.85 0.12 3.01; H10 0.33 2.10 0.43; Ti(s) -0.06 -1.37 -1.30; Ti(s) -0.03 1.36 -1.24; Al(s) 2.32 -0.06 0.12; Al(s) -2.37 -0.02 -0.12; Al(s) 2.08 2.75 -0.07; H(l) 1.07 -2.27 3.00; H(l) 1.10 3.19 2.83; H(l) -2.72 -2.26 3.32"}}, "notes": ["AlH(CH3)2* is bound differently on the clean face (Al to 2 Al and 2 Ti; C to 1 Al; H to 1 Al and 1 Ti), so the two faces' values are of unlike states.", "Past the top further bonds part, to give Al(CH3)* + CH3* + H*, so the path doesn't end at the equation's products."], "doubts": ["The barrier to getting through the layer from the gas has no estimate here, and may be what limits this step.", "Some of these results are doubtful; see the notes after them."], "notes_on_the_results": {"doubts": ["In rev-vdW-DF2 2 of 7 starts of AlH(CH3)2* didn't stay as they were. The lowest of those became Al(CH3)* + CH3* + H*, 0.03 eV above the given state, which may be short-lived."]}, "run_times": ["a search for a fragment's layers with the learned potential PET-MAD (216 atoms): 9,014 s on 16 vCPUs (AMD EPYC).", "anneals by molecular dynamics, and relaxations with a learned potential, and not DFT (139 atoms): 135 s on one shared H100.", "relaxations with a learned potential, and not DFT (139 atoms): 2 s on one shared H100.", "rev-vdW-DF2 relaxation of a slab in our DFT code, 5 runs (139 atoms): 194 to 370 s each on 16 vCPUs (AMD EPYC, Intel Xeon).", "rev-vdW-DF2 single point on a slab in our DFT code, with a search for lower electronic states, 3 runs (139 to 149 atoms): 36 to 886 s each on 16 vCPUs (AMD EPYC, Intel Xeon).", "a search for a fragment's poses with the learned potential PET-MAD (94 atoms): 965 s on 16 vCPUs (AMD EPYC).", "a search for a step's saddles with the learned potential PET-MAD, 2 runs (94 to 149 atoms): 1,310 to 3,601 s each on 16 vCPUs (AMD EPYC).", "a search for a fragment's poses among spectators with the learned potential PET-MAD (149 atoms): 1,704 s on 16 vCPUs (AMD EPYC).", "rev-vdW-DF2 search for a saddle and its ends in our DFT code, with the learned potential PET-MAD choosing the steps (149 atoms): 2,076 s on 16 vCPUs (AMD EPYC).", "r²SCAN+rVV10 single point on a slab in our DFT code, with a search for lower electronic states, 2 runs (139 to 149 atoms): 183 to 290 s each on 16 vCPUs (AMD EPYC).", "optB88-vdW single point on a slab in our DFT code, with a search for lower electronic states, 2 runs (139 to 149 atoms): 85 to 89 s each on 16 vCPUs (AMD EPYC, Intel Xeon).", "RPBE single point on a slab in our DFT code, with a search for lower electronic states, 2 runs (139 to 149 atoms): 60 to 66 s each on 16 vCPUs (AMD EPYC).", "rev-vdW-DF2 force constants of an adsorbate by finite differences in our DFT code, 2 runs (149 atoms): 728 to 774 s each on 16 vCPUs (AMD EPYC, Intel Xeon)."]}